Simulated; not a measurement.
{"formula": "Ta10Ge7", "space_group": "P-31m", "property": "electric field gradients and quadrupole couplings", "method": {"name": "r²SCAN", "program": "dft", "known_error": "In our tests on 74 crystals, 83 quadrupole couplings of various elements lay typically 10% from the measured ones, and within 25% four times in five, though small ones can be far off."}, "notes": ["The gradients are for atoms at rest. Vzz is the tensor's principal value of largest size. A coupling is the size of eQVzz/h, for the isotope's tabulated quadrupole moment Q (Stone, IAEA, INDC(NDS)-0833, 2021). A site's number counts its element's sites in the structure's order.", "Spin–orbit coupling is left out, which can move the gradients at and beside Ta. In our tests it moved some heavy elements' by next to nothing, and Bi's in Bi₂Se₃ by over half."], "caution": "Some of these results are doubtful; see the notes after them.", "values": {"sites": {"Ta1": {"Vzz_1e21_V_per_m2": -19.2, "asymmetry": 0.0, "isotope": "181Ta", "quadrupole_coupling_size_MHz": 1472, "highest_NQR_line_MHz": 315}, "Ta2": {"Vzz_1e21_V_per_m2": -11.8, "asymmetry": 0.0, "isotope": "181Ta", "quadrupole_coupling_size_MHz": 904, "highest_NQR_line_MHz": 194}, "Ta3": {"Vzz_1e21_V_per_m2": 9.57, "asymmetry": 0.32, "isotope": "181Ta", "quadrupole_coupling_size_MHz": 733, "highest_NQR_line_MHz": 155}, "Ge1": {"Vzz_1e21_V_per_m2": -3.35, "asymmetry": 0.0, "Vzz_axis": "along c", "isotope": "73Ge", "quadrupole_coupling_size_MHz": 15.9, "highest_NQR_line_MHz": 2.65}, "Ge2": {"Vzz_1e21_V_per_m2": 7.4, "asymmetry": 0.48, "Vzz_axis": "towards a neighbouring Ta", "isotope": "73Ge", "quadrupole_coupling_size_MHz": 35.1, "highest_NQR_line_MHz": 5.73}}}, "structure": {"cell": {"a": 7.756, "c": 5.382}, "sites": [["Ta", "2c", "1/3", "2/3", 0], ["Ta", "2d", "1/3", "2/3", 0.5], ["Ta", "6k", 0.2621, 0, 0.2767], ["Ge", "1a", 0, 0, 0], ["Ge", "6k", 0.3925, 0, 0.7551]], "relaxed_in": "r²SCAN", "starting_structure": "a guess, made by putting other elements into another crystal's structure, and relaxing or resizing it with learned potentials"}, "ground_state": {"method": "r²SCAN", "program": "dft", "energy_above_hull_meV_per_atom": 52, "magnetic_order": "none"}, "notes_on_the_results": {"notes": ["By Löwdin's projections, Ge1's p orbital along the axis of Vzz holds 1.09 electrons, and the two across it 1.00 each on average; Ge2's p orbital along the axis of Vzz holds 0.96 electrons, and the two across it 1.06 each on average. These counts move charge from anions to cations, so they compare only between sites with like neighbours, and to about 0.03 electron. In our tests an imbalance of under 0.2 electron followed the gradient poorly.", "At Ta1, Ta2 and Ta3, a coarser mesh of k-points may change the gradient by up to a quarter, or by 0.04 × 10²¹ V/m² where it is small."]}, "run_times": {"this_property": ["r²SCAN single point with electric field gradients, 2 runs (17 atoms): 10 s (324 k-points) and 19 s (768 k-points) on 16 vCPUs (AMD EPYC).", "r²SCAN single point (17 atoms, 324 k-points): 14 s on 16 vCPUs (AMD EPYC).", "Together these used 11 vCPU-minutes."]}}